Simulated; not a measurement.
{"formula": "BaMg2V2O8", "space_group": "I4_1/acd", "property": "Bader charges", "method": {"name": "r²SCAN, with Bader's analysis of the density", "program": "our DFT code", "known_error": "In our tests on over 100 crystals, our DFT code's and VASP's mean charges of an element differed by 0.01 e in the median, and by about 0.3 e at most, in perchlorates, where our DFT code's match a calculation with all the electrons."}, "notes": ["Sites are numbered by element in the order of the structure's list, and are given only where an element's atoms differ by 0.05 e or more.", "A Bader charge is not an oxidation state: in a salt it's usually smaller, and in an alloy it also counts how the atoms share the space.", "Our own script averages the atoms' charges, and gives any maximum of the density on a bond between two like atoms of a non-metal or metalloid to those atoms.", "The remaining notes are on the crystal's structure and ground state.", "In our tests on thirteen oxides of pentavalent V, the gap in r²SCAN was from 13% narrower than the measured one to 30% wider, and more often wider."], "structure": {"origin_choice": 2, "cell": {"a": 12.41, "c": 8.459}, "sites": [["Ba", "8a", 0, 0.25, 0.375], ["Mg", "16f", 0.168, 0.418, 0.125], ["V", "16e", 0.0809, 0, 0.25], ["O", "32g", 0.0017, 0.087, 0.654], ["O", "32g", 0.1588, 0.073, 0.3825]], "relaxed_in": "r²SCAN", "starting_structure": "a measured one from the Crystallography Open Database"}, "values": {"mean_charges_e": {"Ba": 1.64, "Mg": 1.77, "V": 2.26, "O": -1.21}, "charges_of_unlike_sites_e": {"O1": -1.16, "O2": -1.27}, "mean_basin_volumes_Å3": {"Ba": 22.7, "Mg": 4.7, "V": 7.3, "O": 14.5}}, "ground_state": {"method": "r²SCAN", "program": "our DFT code", "energy_above_hull_meV_per_atom": 0, "magnetic_order": "none"}, "run_times": {"this_property": ["Our DFT code, r²SCAN single point with Bader charges (52 atoms, 81 k-points): 21 s on 16 vCPUs (AMD EPYC)."]}}